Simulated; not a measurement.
{"formula": "Y3Rh2Ir", "space_group": "P4/mmm", "property": "electric field gradients and quadrupole couplings", "method": {"name": "r²SCAN", "program": "dft", "known_error": "These runs use the DFT code's usual PAW data, as the ground state did."}, "notes": ["The gradients are for atoms at rest. Vzz is the tensor's principal value of largest size. A coupling is the size of eQVzz/h, for the isotope's tabulated quadrupole moment Q (Stone, IAEA, INDC(NDS)-0833, 2021). A site's number counts its element's sites in the structure's order.", "Spin–orbit coupling is left out, which can move the gradients at and beside Ir. In our tests it moved some heavy elements' by next to nothing, and Bi's in Bi₂Se₃ by over half.", "The gradients are those of the magnetic state, whose order, uneven filling of the orbitals or slight distortion can give a site a gradient or an asymmetry that the structure's symmetry forbids. Where it makes a site's atoms differ, the largest is given. An NQR line leaves out the hyperfine field of that order, which would split it."], "caution": "Some of these results are doubtful; see the notes after them.", "structure": {"cell": {"a": 3.408, "c": 10.31}, "sites": [["Y", "1a", 0, 0, 0], ["Y", "2g", 0, 0, 0.3344], ["Rh", "2h", 0.5, 0.5, 0.1651], ["Ir", "1d", 0.5, 0.5, 0.5]], "relaxed_in": "r²SCAN", "starting_structure": "a calculated one from the Alexandria database"}, "values": {"sites": {"Y1": {"Vzz_1e21_V_per_m2": -0.54, "asymmetry": 0.0}, "Y2": {"Vzz_1e21_V_per_m2": -0.56, "asymmetry": 0.0}, "Rh": {"Vzz_1e21_V_per_m2": null}, "Ir": {"Vzz_1e21_V_per_m2": 1.67, "asymmetry": 0.0, "Vzz_axis": "along c", "isotope": "191Ir", "quadrupole_coupling_size_MHz": 33.0, "highest_NQR_line_MHz": 16.5}}}, "ground_state": {"method": "r²SCAN", "program": "dft", "energy_above_hull_meV_per_atom": 11, "magnetic_order": "ferromagnetic", "kind_of_order_is_decided_in_this_method": false}, "notes_on_the_results": {"notes": ["In 10²¹ V/m², Vzz comes out as +0.45 (asymmetry 0.00) at Rh. That isn't given as a value, since it changes much with the k-points.", "At Ir, a coarser mesh of k-points changes the gradient by 20%.", "By Löwdin's projections in the DFT code, Ir's d orbitals hold 8.13 electrons, and dxy + dx²−y² − (dxz + dyz)/2 − dz² is −0.02, with z along the axis of Vzz. These counts move charge from anions to cations, so they compare only between sites with like neighbours, and to about 0.03 electron. A positive imbalance makes Vzz more positive, but uneven p orbitals, which aren't counted, often outweigh it.", "The gradient at Ir is less sure than the known error says.", "At Y1 and Y2, a coarser mesh of k-points may change the gradient by up to a quarter, or by 0.04 × 10²¹ V/m² where it is small.", "The remaining notes are on the crystal's structure and ground state.", "The crystal lies 11 meV per atom above another structure of this formula, one from Alexandria in space group P-3m1.", "The magnetic order is undecided, since the lowest states are too close to rank with confidence. DFT often gives a metal weak moments that the real one lacks, so this one's may not be real."]}, "run_times": {"this_property": ["r²SCAN single point with electric field gradients (6 atoms, 3,240 k-points, spin-polarised): 2.0 min on 4 vCPUs (Intel Xeon).", "r²SCAN single point with electric field gradients on a coarser k-mesh as a check (6 atoms, 1,568 k-points, spin-polarised): 2.8 min on 4 vCPUs (Intel Xeon).", "r²SCAN single point (6 atoms, 800 k-points, spin-polarised): 1.7 min on 4 vCPUs (Intel Xeon).", "Together these used 26 vCPU-minutes."]}}